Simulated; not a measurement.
{"formula": "YZnAsO", "space_group": "P4/nmm", "property": "Bader charges", "method": {"name": "r²SCAN, with Bader's analysis of the density", "program": "our DFT code", "known_error": "In our tests on over 100 crystals, our DFT code's and VASP's mean charges of an element differed by 0.01 e in the median, and by about 0.3 e at most, in perchlorates, where our DFT code's match a calculation with all the electrons."}, "notes": ["A Bader charge is not an oxidation state: in a salt it's usually smaller, and in an alloy it also counts how the atoms share the space.", "Our own script averages the atoms' charges, and gives any maximum of the density on a bond between two like atoms of a non-metal or metalloid to those atoms.", "The remaining notes are on the crystal's structure and ground state.", "The gap in r²SCAN is typically 20 to 30% too narrow, by our tests."], "values": {"mean_charges_e": {"Y": 2.15, "Zn": 0.52, "As": -1.24, "O": -1.43}, "mean_basin_volumes_Å3": {"Y": 13.9, "Zn": 13.6, "As": 28.2, "O": 13.1}}, "structure": {"origin_choice": 2, "cell": {"a": 3.938, "c": 8.879}, "sites": [["Y", "2c", 0.25, 0.25, 0.3782], ["Zn", "2a", 0.75, 0.25, 0], ["As", "2c", 0.25, 0.25, 0.8197], ["O", "2b", 0.75, 0.25, 0.5]], "relaxed_in": "r²SCAN", "starting_structure": "a calculated one from the Materials Project"}, "ground_state": {"method": "r²SCAN", "program": "our DFT code", "energy_above_hull_meV_per_atom": 0, "magnetic_order": "none"}, "run_times": {"this_property": ["Our DFT code, r²SCAN single point with Bader charges (8 atoms, 294 k-points): 10 s on 4 vCPUs (Intel Xeon)."]}}